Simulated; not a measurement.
{"formula": "K3PdHS2O6Cl2", "space_group": "Cmc2_1", "property": "band gap", "method": {"name": "HSE06, without phonons or spin–orbit coupling, but for the values that name the coupling", "program": "dft", "known_error": "We have no test on such crystals, and in our tests on nine compounds of Pd, Pt or Ir without moments, none an oxide, fluoride or chloride, HSE06 missed the measured gap by 0.3 eV on average, either way."}, "notes": ["If this gap lies between the filled and the empty d levels of Pd, excitations within that shell can absorb light far below it.", "Coordinates of k are in the reciprocal axes of the conventional cell."], "structure": {"cell": {"a": 15.113, "b": 10.405, "c": 7.034}, "sites": [["K", "4a", 0, 0.1226, 0], ["K", "8b", 0.2232, 0.3571, 0.1813], ["Pd", "4a", 0, 0.2495, 0.5257], ["H", "4a", 0, 0.4924, 0.7517], ["S", "8b", 0.1091, 0.3544, 0.6822], ["Cl", "8b", 0.1119, 0.1191, 0.3752], ["O", "8b", 0.0787, 0.4882, 0.7459], ["O", "8b", 0.1286, 0.2763, 0.8534], ["O", "8b", 0.1897, 0.3745, 0.5691]], "relaxed_in": "r²SCAN", "starting_structure": "a calculated one from the Materials Project"}, "values": {"band_gap_eV": 3.68, "gap_type": "indirect, but nearly direct", "valence_top_at": "Γ", "conduction_bottom_at": "zone-boundary point k = (1, 0, 0)", "least_direct_gap_eV": 3.7, "least_direct_gap_at": "zone-boundary point k = (1, 0, 0)", "band_gap_with_spin_orbit_eV": 3.67}, "ground_state": {"method": "r²SCAN", "program": "dft", "energy_above_hull_meV_per_atom": 62, "band_gap_eV": 2.61, "magnetic_order": "none"}, "notes_on_the_results": {"notes": ["The gap with spin–orbit coupling is HSE06's, less the 0.01 eV that the coupling takes from the gap in r²SCAN on this structure."]}, "run_times": {"this_property": ["HSE06 single point with band energies (30 atoms, 36 k-points, bands at 4 k-points): 60 s on 32 vCPUs (AMD EPYC).", "r²SCAN+SOC single point with band energies (30 atoms, 24 k-points, with a search for the band edges over many further k-points): 2.6 min on 16 vCPUs (AMD EPYC).", "Together these used 73 vCPU-minutes.", "Of these, the runs added for a study of the band edges with spin–orbit coupling (methods run: r²SCAN+SOC) used 41 vCPU-minutes.", "A calculation may also rest on runs that weren't added for it."]}}